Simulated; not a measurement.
{"formula": "Ti4C2AsTe", "space_group": "P-6m2", "property": "optical response and colour of a metal", "method": {"name": "r²SCAN", "program": "dft", "known_error": "In our tests on 21 metals, its reflectance near 633 nm missed the measured one by 4 percentage points in the median, but by 19 to 28 in copper, TiN and AuAl₂, and in an earlier test by 38 in VN."}, "notes": ["The spectrum is that of independent particles, without local fields or spin–orbit coupling. The free electrons' damping isn't calculated, but taken as 0.1 eV. The transitions between bands are smeared by 0.1 eV, and their lifetimes, which would smooth peaks and dips, are left out.", "A reflectance is a flat surface's at normal incidence, and the colour is that of its mirror reflection in daylight. They and ε are means over polarisations. The film is free-standing and has that mean ε, and the sunlight is AM1.5G. The sphere is far smaller than the wavelength, and a value for a range is a mean over photon energy. The dip is the lowest clear local minimum from 390 to 750 nm, and its place is only rough.", "The lowest plasmon is taken as the first energy at which ε₁ rises through zero with an ε₂ under 2, or under 5 if that zero is sharp. The strongest peak of energy loss can lie far higher. Over 8 eV ε₁ often grazes zero, so the plasmon can be many eV wide, and another zero could have counted. Its energy hasn't been tested against measurement."], "structure": {"cell": {"a": 3.284, "c": 12.135}, "sites": [["Ti", "2g", 0, 0, 0.329], ["Ti", "2h", "1/3", "2/3", 0.1481], ["C", "2i", "2/3", "1/3", 0.2406], ["As", "1a", 0, 0, 0], ["Te", "1d", "1/3", "2/3", 0.5]], "relaxed_in": "r²SCAN", "starting_structure": "a calculated one from the Open Quantum Materials Database"}, "values": {"unscreened_plasma_energy_of_free_electrons_eV": 3.29, "least_unscreened_plasma_energy_over_polarisations_eV": 2.41, "polarisation_of_plasmon_and_onset": "across c", "lowest_plasmon_eV": 20.12, "interband_onset_eV": null, "reflectance_percent": {"450 nm": 41, "550 nm": 43, "633 nm": 45, "650 nm": 45}, "permittivity_at_633_nm": {"ε1": 3.5, "ε2": 16}, "dip_in_reflectance": {"wavelength_nm": 430, "reflectance_percent": 39}, "interband_ε2": {"0.5 eV": 57, "0.75 eV": 37, "1 eV": 34, "1.25 eV": 27, "1.5 eV": 18, "2 eV": 16, "3 eV": 13, "5 eV": 12}, "colour_CIELAB": {"L*": 72, "a*": 0, "b*": 2, "C*": 2}, "sunlight_absorbed_by_an_opaque_piece_percent": 48, "daylight_through_a_10_nm_film_percent": 31, "width_of_hyperbolic_range_eV": 0.0, "absorption_of_a_small_sphere_in_water_um2_per_um3": {"400 to 700 nm": 14, "700 to 1350 nm": 6.6}, "mean_interband_ε2_from_800_to_2500_nm": 33}, "ground_state": {"method": "r²SCAN", "program": "dft", "energy_above_hull_meV_per_atom": 84, "magnetic_order": "none"}, "notes_on_the_results": {"notes": ["The free electrons' plasma energy is 3.29 eV (3.6 across c and 2.4 along c). The plasmon is given for light polarised across c, where the crystal conducts best. That polarisation's ε₁ first rises through zero at 1.72 eV, but with an ε₂ of 12 that is too damped to count as a plasmon. The lowest zero that is sharp, or has little loss, is the plasmon at 20.12 eV.", "Up to 8 eV, the mean ε₂ of the transitions between bands has local peaks of 16 at 3.4 eV and 8.5 at 7.0 eV. For light polarised across c, the ε₂ of the transitions between bands is already over 1 at 0.3 eV, the lowest energy that is looked at, so no onset is given. A clear window, in which it stays under 1 just above the plasmon, is looked for only where the plasmon lies under 5 eV.", "At 633 nm, by axis, ε is 3.4 + 11i across c and 3.7 + 25i along c. Depending on the polarisation, it reflects 40% across c and 55% along c, a contrast of 15 points.", "The absorption of a small sphere of it in water has no strong, clear peak between 0.5 and 5 eV, but rises to 43 μm² per μm³ by 5 eV. The sphere's plasmon needs ε₁ near −3.5 and a small ε₂.", "From 0.62 eV to 1.71 eV, ε₁ is negative for one polarisation and positive for another, and that is the widest of several such stretches. But to count as hyperbolic it has to be larger in size than ε₂ in both, and no such range is 0.05 eV wide. Within that stretch it comes nearest at 1.56 eV, where ε is −3.8 + 15i across c and 5.4 + 21i along c."]}, "run_times": {"this_property": ["r²SCAN single point with independent-particle optics (8 atoms, 676 k-points, 100 bands, k·p interpolation between the k-points): 61 s on 4 vCPUs (AMD EPYC)."]}}